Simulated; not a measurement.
{"formula": "CsTi3F9", "space_group": "C2/m", "property": "Bader charges", "method": {"name": "r²SCAN+U (U = 1.4 eV on Ti), with Bader's analysis of the density", "program": "our DFT code", "known_error": "In our tests on over 100 crystals, our DFT code's and VASP's mean charges of an element differed by 0.01 e in the median, and by about 0.3 e at most, in perchlorates, where our DFT code's match a calculation with all the electrons."}, "notes": ["A Bader charge is not an oxidation state: in a salt it's usually smaller, and in an alloy it also counts how the atoms share the space.", "Our own script averages the atoms' charges, and gives any maximum of the density on a bond between two like atoms of a non-metal or metalloid to those atoms.", "Electrons between the atoms, as in an electride, count as an atom's unless the density has a maximum there.", "The remaining notes are on the crystal's structure and ground state.", "r²SCAN+U can choose the wrong magnetic order, or give one to a crystal that really has none.", "A U can give moments to a compound with one d electron that really has none, as it does the metal SrVO₃, and VO₂, whose ions really pair.", "With a U, an order of the d orbitals can distort a crystal far more than it really does."], "caution": "The crystal's structure or ground state is in some doubt; see the notes after the results.", "values": {"mean_charges_e": {"Cs": 0.94, "Ti": 2.07, "F": -0.79}, "mean_basin_volumes_Å3": {"Cs": 35.8, "Ti": 8.8, "F": 15.5}}, "structure": {"cell": {"a": 7.711, "b": 13.311, "c": 3.964, "beta": 90.96}, "sites": [["Cs", "2a", 0, 0, 0], ["Ti", "2d", 0, 0.5, 0.5], ["Ti", "4f", 0.25, 0.25, 0.5], ["F", "2b", 0, 0.5, 0], ["F", "4e", 0.25, 0.25, 0], ["F", "4h", 0, 0.2027, 0.5], ["F", "8j", 0.2005, 0.3992, 0.5067]], "relaxed_in": "r²SCAN+U (U = 1.4 eV on Ti)", "starting_structure": "a calculated one from the Alexandria database"}, "ground_state": {"method": "r²SCAN+U", "program": "our DFT code", "energy_above_hull_meV_per_atom": 4, "magnetic_order": "ferromagnetic", "kind_of_order_is_decided_in_this_method": false}, "notes_on_the_results": {"notes": ["The remaining notes are on the crystal's structure and ground state.", "The crystal's relaxation began in space group P6/mmm with 13 atoms in the primitive cell, and didn't keep that symmetry.", "The magnetic order is undecided, since the lowest states are too close to rank with confidence.", "The ground state's Fermi level lies about 0.6 eV above a gap of about 0.3 eV, with 1 electron between them for every 13 atoms.", "The crystal comes out as a metal with its U, which suits insulators: a U favours moments, and an order of charges or orbitals that would open a gap can be missed."]}, "run_times": {"this_property": ["Our DFT code, r²SCAN+U single point with Bader charges (13 atoms, 448 k-points, spin-polarised): 1.7 min on 16 vCPUs (Intel Xeon)."]}}